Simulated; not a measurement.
{"formula": "Y2AuAs", "space_group": "Cmcm", "property": "plasma frequency and Fermi velocity", "method": {"name": "r²SCAN", "program": "The DFT code and BoltzTraP2 26.3.1", "known_error": "In our tests on 28 metals, its plasma frequencies missed the measured ones by 13% in the median and were mostly too high, most of all in the magnets Fe and FeSn, at 1.7 and 2.6 times the measured."}, "notes": ["BoltzTraP2 interpolated the bands from 1296 irreducible k-points. The sums over the Fermi surface are at 300 K, without spin–orbit coupling. The plasma frequency is Drude's, unscreened. All electrons are taken to have one mean free path λ, which isn't calculated. Correlations that make electrons heavier are left out."], "values": {"plasma_frequency_eV": 2.98, "rms_fermi_velocity_1e5_m_per_s": 4.87, "resistivity_times_mean_free_path_1e-16_ohm_m2": 30.4, "lowest_plasma_frequency_eV": 1.02, "highest_plasma_frequency_eV": 3.83, "resistivity_times_mean_free_path_along_best_axis_1e-16_ohm_m2": 17.8, "resistivity_times_mean_free_path_along_worst_axis_1e-16_ohm_m2": 149}, "structure": {"cell": {"a": 4.01, "b": 23.508, "c": 4.17}, "sites": [["Y", "4c", 0, 0.0695, 0.25], ["Y", "4c", 0, 0.3125, 0.25], ["Au", "4c", 0, 0.4555, 0.25], ["As", "4c", 0, 0.1896, 0.25]], "relaxed_in": "r²SCAN", "starting_structure": "a calculated one from the Alexandria database"}, "ground_state": {"method": "r²SCAN", "program": "dft", "energy_above_hull_meV_per_atom": 52, "magnetic_order": "none"}, "notes_on_the_results": {"notes": ["The plasma frequency is 3.83 eV along a, 3.29 along c and 1.02 along b, with a root mean square of 2.98. On their own k-mesh, these sums have 0.35 states per eV and atom at the Fermi level.", "The resistivity times λ is 17.8 × 10⁻¹⁶ Ω m² along a, 27.8 along c and 149 along b, with a harmonic mean of 30.4."]}, "run_times": {"this_property": ["r²SCAN single point with band energies (8 atoms, 240 k-points, bands at 96 k-points): 28 s on 4 vCPUs (AMD EPYC).", "r²SCAN single point with band energies, 6 runs (8 atoms, 240 k-points): from 10 s (bands at 495 k-points) to 27 s (bands at 1,296 k-points) on 16 vCPUs (AMD EPYC), summing to 1.8 min.", "BoltzTraP2, band interpolation and Boltzmann transport, 4 runs (8 atoms, 7 bands): from 4 s (96 irreducible k-points) to 12 s (1,296 irreducible k-points) on 4 vCPUs (AMD EPYC), summing to 27 s.", "Together these used 33 vCPU-minutes."]}}